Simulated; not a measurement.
{"formula": "TiSi", "space_group": "Cmcm", "property": "dilute substitutional solute", "of": {"solute": "Sc"}, "method": {"name": "r²SCAN supercell, relaxed in a fixed cell and corrected for its strain", "program": "dft", "known_error": "In pure non-magnetic metals, plain r²SCAN missed 22 measured heats of solution by 0.13 eV on average and up to 0.5, 32 changes of volume by 0.6 Å³ and up to 3.8, with transition metals' the worst, and 18 bindings with a vacancy by 0.07 eV and up to 0.2, and all three heats at saturation were 0.3 to 0.7 eV too high; no compound was checked."}, "notes": ["One atom of Sc took the place of one of Ti or Si in a supercell of 48 atoms that repeats every 9.4 Å, and the atoms were relaxed in the fixed cell. Each of two unlike sites was calculated."], "structure": {"cell": {"a": 3.509, "b": 9.358, "c": 3.593}, "sites": [["Ti", "4c", 0, 0.144, 0.25], ["Si", "4c", 0, 0.4171, 0.25]], "relaxed_in": "r²SCAN", "starting_structure": "a calculated one from the Alexandria database"}, "values": {"replaces": "Ti", "heat_of_solution_from_its_element_eV": -1.39, "chemical_potential_of_the_replaced_atom_for_that_heat_from_its_element_eV": -1.52, "heat_of_solution_at_saturation_eV": 0.29, "change_of_volume_Å3_per_solute_atom": 5.5}, "ground_state": {"method": "r²SCAN", "program": "dft", "energy_above_hull_meV_per_atom": 0, "magnetic_order": "none"}, "notes_on_the_results": {"notes": ["Its heat of solution on Ti is −1.39 eV, counted from hcp Sc (space group P6_3/mmc, ferromagnetic in r²SCAN, unlike the real metal; the moments lower that metal by about 40 meV per Sc atom), so dissolving it gives off heat. That is for the growth of the host that favours the solute most, with a chemical potential, counted from the element at 0 K, of −1.52 eV for Ti, in equilibrium with solid TiSi₂ from the Materials Project. The heat would be 3.05 eV on Si, in the growth that favours each. So those differences needn't be site preferences. The Sc prefers the site of Ti to that of Si by 4.92 eV where the host is grown poorest in Ti, and the site of Ti to that of Si by 3.96 eV where it is poorest in Si. At saturation the heat on Ti is 0.29 eV, with chemical potentials, counted from the elements at 0 K, of −1.20 eV for Sc and −1.04 eV for Ti, in equilibrium with solid ScSi from the Materials Project. The higher the heat at saturation, the less dissolves.", "With the Sc on Ti, relaxing moves the nearest atoms: 7 Si by 0.04 Å outwards on average. The Sc ends 0.03 Å off the site, and as nearest neighbours has 7 Si at 2.59 to 2.80 Å. By the cell's stress and the host's bulk modulus, each atom of Sc would swell the crystal by 5.5 Å³, or 38% of a mean atom's volume. For the fixed cell's strain, 0.01 eV has been taken off its energy there. The Sc has next to no moment.", "On Si the Sc would change the volume by +11.2 Å³, and has 7 Ti at 2.54 to 2.99 Å and 2 Si at 2.56 Å.", "No site between the atoms was calculated. Each cell was relaxed again after the Sc had been pushed 0.3 Å off its place, so that no symmetry could hold it. That gained no more than 0.02 eV. A lower form may still have been missed. Zero-point motion and the entropy of vibrations are left out."]}, "run_times": {"this_property": ["Choice of a supercell: 2 s on 16 vCPUs (AMD EPYC).", "r²SCAN single point, 3 runs (4 atoms, 2,304 k-points): 9 to 10 s each on 4 vCPUs (AMD EPYC), summing to 28 s.", "r²SCAN single point, 4 runs (48 atoms): from 30 s to 65 s (both of those: 3×3×3 k-mesh, spin-polarised) on 16 vCPUs (AMD EPYC), summing to 3.6 min.", "r²SCAN relaxation in a fixed cell, 6 runs (48 atoms, 3×3×3 k-mesh): from 23 s (4 steps) to 51 s (5 steps) on 16 vCPUs (AMD EPYC), summing to 3.4 min.", "Together these used 1.9 vCPU-hours.", "Its runs, timed or not, include those on the perfect crystal, but not any shared ones behind its elements' energies and its competing phases."]}}